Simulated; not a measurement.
{"formula": "TlV5Se8", "space_group": "Cm", "property": "refractive index and optical absorption", "method": {"name": "r²SCAN by independent particles, moved to HSE06's gap, without excitons, local fields, phonons or spin–orbit coupling", "program": "dft", "known_error": "We have no test on magnets, and in our tests on 54 other crystals with direct gaps over 1.2 eV, it missed the refractive index measured below the gap by 3% on average."}, "notes": ["HSE06 can open a false gap in a magnetic chalcogenide, pnictide or intermetallic compound of V, Cr, Fe, Co or Ni that is really a metal, or make a real gap far too wide: in one of our tests three times the measured one.", "The onsets share the error of HSE06's gap. In our tests on 44 magnetic insulators of 3d metals, HSE06 missed the measured gap, mostly an edge of absorption, by 0.7 eV on average, and was usually too wide.", "Coordinates of k are in the reciprocal axes of the conventional cell.", "The remaining notes are on the crystal's structure and ground state.", "r²SCAN can choose the wrong magnetic order, or give one to a crystal that really has none."], "caution": "Some of these results are doubtful; see the notes after them.", "values": {"refractive_index_at_long_wavelengths": 3.79, "electronic_permittivity": 14.4, "refractive_index_at_589_nm": 3.24, "refractive_index_at_589_nm_by_polarisation": {"along c": 2.96, "along b": 3.33, "perpendicular to the bc plane": 3.44}, "birefringence_at_long_wavelengths": 0.179, "birefringence_at_589_nm": 0.476, "abbe_number": null, "onset_of_direct_absorption_at_1_per_μm_eV": 0.9, "onset_above_band_gap_eV": 0.07, "onset_of_direct_absorption_at_10_per_μm_eV": 1.15, "direct_absorption_at_589_nm_per_μm": 29, "efficiency_of_an_ideal_solar_cell_0.5_μm_thick_by_direct_absorption_percent": 26.2}, "structure": {"cell": {"a": 18.847, "b": 3.663, "c": 8.948, "beta": 105.18}, "sites": [["Tl", "2a", 0, 0, 0], ["V", "2a", 0.1489, 0, 0.4674], ["V", "2a", 0.2003, 0, 0.8307], ["V", "2a", 0.4818, 0, 0.4924], ["V", "2a", 0.7762, 0, 0.1293], ["V", "2a", 0.8431, 0, 0.5043], ["Se", "2a", 0.0646, 0, 0.6443], ["Se", "2a", 0.2543, 0, 0.3269], ["Se", "2a", 0.3263, 0, 0.9931], ["Se", "2a", 0.4067, 0, 0.6799], ["Se", "2a", 0.5727, 0, 0.3102], ["Se", "2a", 0.6512, 0, 0.9732], ["Se", "2a", 0.7325, 0, 0.6436], ["Se", "2a", 0.9154, 0, 0.3141]], "relaxed_in": "r²SCAN", "starting_structure": "a measured one from the Crystallography Open Database"}, "ground_state": {"method": "r²SCAN", "program": "dft", "energy_above_hull_meV_per_atom": 4, "magnetic_order": "ferromagnetic", "kind_of_order_is_decided_in_this_method": false}, "notes_on_the_results": {"notes": ["Every transition is moved up by 0.69 eV, which makes the least direct gap 0.90 eV, as in HSE06. The band gap in HSE06 is 0.83 eV, and without phonons nothing is absorbed between the two.", "The transition across r²SCAN's least direct gap, at the zone-boundary point k = (1, 0, 0), is weak: its Kane energy 2|p|²/m is 0.08 eV, as a mean over polarisations. The first transition at that point whose mean Kane energy is 1 eV or more lies 1.66 eV higher.", "The polarisations' onsets lie close together: their spread, from where one reaches 1 per μm to where all do, is 0.02 eV.", "Up to 8 eV, the mean ε₂, smoothed, has peaks of 12 at 1.5 eV and 11 at 4.2 eV.", "Light of 589 nm lies above the direct gap, so the index there is the real part of a complex one, which we haven't tested and which can change fast with the wavelength. The mean index doesn't rise from 656 nm to 486, where it is 3.36 and 3.02, so it has no Abbe number.", "Sunlight (AM1.5G) offers 52.8 mA/cm² above the band gap of 0.83 eV, of which a film 500 nm thick on a mirror, with no reflection at its front, absorbs 52.0 by direct transitions. With only the radiative loss of a perfect absorber with that gap, a film's efficiency would be 26.2%. That is as uncertain as the absorption near the edge.", "The shift exceeds the gap that it corrects, so the strength of the absorption near the edge is uncertain. Where that absorption is strong, the index is uncertain too, even at long wavelengths. In a magnet one shift for all transitions is crude, and those within an ion's own shell, which colour many such crystals, are missing. If p, d or f levels of Tl form a band edge, spin–orbit coupling mixes them, which can brighten a weak or forbidden transition, though not one that parity forbids.", "The remaining notes are on the crystal's structure and ground state.", "Its volume ends 8% larger than in the measured structure from which it began, which is beyond the usual error.", "The crystal's relaxation began in space group C2/m with 14 atoms in the primitive cell, and didn't keep that symmetry.", "The magnetic order is undecided, since an order that lay near or below parallel spins in rougher runs has no final run on this structure.", "Calculated moments can open a gap as narrow as this crystal's in one that is really a metal, as r²SCAN's do in TaSe₂, though a real gap may also be wider."]}, "run_times": {"this_property": ["HSE06 single point with band energies (14 atoms, 36 k-points, bands at 5 k-points, spin-polarised): 3.4 min on 16 vCPUs (AMD EPYC).", "PBEsol+U single point, 6 runs (14 atoms, 10 k-points, spin-polarised): 14 to 29 s each on 4 vCPUs (AMD EPYC), summing to 2.4 min.", "PBEsol+U search for the lowest filling of the orbitals (14 atoms, 10 k-points, spin-polarised, light settings): 3.5 min on 4 vCPUs (AMD EPYC).", "HSE06 single point with band energies, 4 runs (14 atoms, 36 k-points, spin-polarised): from 17 min (bands at 5 k-points) to 29 min (bands at 15 k-points) on 16 vCPUs (AMD EPYC), summing to 99 min.", "r²SCAN single point with independent-particle optics, 2 runs (14 atoms, 432 k-points, spin-polarised): 3.6 min (1 k-point for the optics, 43 empty bands) and 23 min (82 empty bands) on 16 vCPUs (AMD EPYC).", "Together these used 35 vCPU-hours."]}}